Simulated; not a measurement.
{"formula": "Sc2Ni2Sn", "space_group": "P4/mbm", "property": "electron–phonon coupling and superconductivity", "method": {"name": "Harmonic phonons and their coupling to the electrons by linear response in PBEsol, with spin–orbit coupling, and then the isotropic Eliashberg equations, with an assumed μ* of 0.13, the conventional value (arXiv:cond-mat/9604124), which we take at the phonons' root mean square energy", "program": "dft", "known_error": "In our tests on 11 heavy superconductors it gave 0.4 to 3.4 times the measured transition temperatures, and typically 0.8 times."}, "notes": ["The mesh of phonons stands for a supercell 12 Å wide. The electrons' smearing of 0.4 eV, with which the phonons were calculated, can hide a weak charge-density wave. For the sums over the Fermi surface, the phonons and their coupling were interpolated onto a much denser mesh.", "In our test, V and two compounds of Ni got three to five times their measured transitions, and other crystals that are rich in V, Cr or Ni may too.", "A transition temperature of zero means that none was found down to 0.1 K.", "Our own script gets the gap at 0 K, which is Δ and not 2Δ, from the isotropic transition by Mitrović's fit, the coherence length from that gap, and the penetration depth from λ and the plasma energy, as means over directions for a crystal without defects.", "It's in PBEsol since we don't run r²SCAN's linear response with spin–orbit coupling."], "caution": "Some of these results are doubtful; see the notes after them.", "structure": {"cell": {"a": 7.08, "c": 3.356}, "sites": [["Sc", "4g", 0.1693, 0.6693, 0], ["Ni", "4h", 0.3762, 0.8762, 0.5], ["Sn", "2b", 0, 0, 0.5]], "relaxed_in": "r²SCAN", "starting_structure": "a measured one from the Crystallography Open Database"}, "values": {"electron_phonon_coupling_lambda": 0.4, "lambda_by_the_element_that_moves": {"Sc": 0.15, "Ni": 0.17, "Sn": 0.08}, "three_lowest_branches_share_of_lambda_percent": 21, "most_strongly_coupled_share_of_the_zone_that_gives_half_of_lambda_percent": 39, "superconducting_temperature_K": 0.3, "superconducting_temperature_at_other_mu_star_K": {"0.10": 0.7, "0.16": 0}, "superconducting_temperature_anisotropic_K": 0.4, "superconducting_temperature_by_mcmillans_formula_K": 0.35, "superconducting_temperature_by_allen_and_dynes_formula_K": 0.36, "superconducting_gap_meV": 0.045, "london_penetration_depth_nm": 55, "coherence_length_nm": 1300, "sommerfeld_coefficient_with_phonon_enhancement_mJ_per_K2_per_mol_of_formula_units": 12, "states_of_both_spins_at_fermi_level_per_eV_per_atom": 0.73, "plasma_energy_eV": 4.3, "root_mean_square_fermi_speed_1e6_m_per_s": 0.4, "coupling_weighted_logarithmic_mean_phonon_energy_meV": 16, "coupling_weighted_root_mean_square_phonon_energy_meV": 19, "lambda_times_mean_square_phonon_energy_meV2": 150, "phonon_energy_below_which_half_of_lambda_lies_meV": 17, "highest_phonon_energy_meV": 32}, "ground_state": {"method": "r²SCAN", "program": "dft", "energy_above_hull_meV_per_atom": 12, "magnetic_order": "none"}, "notes_on_the_results": {"notes": ["The values aren't for the structure given, but for the one to which it relaxes again in PBEsol without spin–orbit coupling, where its volume is 2.3% smaller.", "The anisotropic transition temperature is from equations that let the gap vary over the Fermi surface, and follow the density of states away from the Fermi level. At a quarter of that temperature, the middle 90% of the states at the Fermi level have gaps of 0.042 to 0.076 meV, a spread of 61% of their mean. With a transition under 1 K, that spread is unsure, and isn't among the values.", "With an eighth of the points on the mesh for the Fermi surface, λ comes out 1% lower, and the transition within 0.1 K. The full mesh's density of states is within 3% of the converged one. The phonons' own mesh wasn't refined. At q = (0.5, 0, 0) and q = (0.5, 0, 0.5) in the reciprocal axes of the cell that is given, where a distortion would double the primitive cell, the phonons are merely interpolated, so an instability there could be missed.", "The remaining notes are on the crystal's structure and ground state.", "Learned potentials relaxed some other structures of this formula and put them higher, and DFT didn't calculate them, so one may still be lower."]}, "run_times": {"this_property": ["PBEsol single point, 2 runs (10 atoms): 7 s (72 k-points) and 15 s (500 k-points) on 4 vCPUs (AMD EPYC).", "PBEsol relaxation (10 atoms, 216 k-points, 5 steps): 18 s on 4 vCPUs (AMD EPYC).", "PBEsol+SOC DFPT electron–phonon coupling with its ground state, Boltzmann resistivity and Eliashberg equations (10 atoms, 216 k-points, 8-point q-mesh, 4,096-point fine k- and q-mesh): 2.4 h on 60 vCPUs (Intel Xeon).", "Together these used 144 vCPU-hours."]}}